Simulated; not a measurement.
{"formula": "CdSiAs2", "space_group": "I-42d", "property": "an insulator's onset of absorption, refractive index and limiting solar efficiency", "method": {"name": "an absorption spectrum, starting from the crystal as relaxed in r²SCAN", "program": "dft", "settings": {"gap": "own", "wavelength": 589, "thickness": 500}, "run_in": "r²SCAN", "by_quantity": ["optical gap: r²SCAN with independent particles and r²SCAN's gap, where absorption reaches 1 per μm", "birefringence: r²SCAN with independent particles and r²SCAN's gap, at long wavelengths; in size", "electronic permittivity: r²SCAN with independent particles and r²SCAN's gap; a mean over directions", "refractive index: r²SCAN with independent particles and r²SCAN's gap, at long wavelengths; a mean over directions"], "in_general": "Direct transitions are summed as independent particles, usually on r²SCAN's bands, and all are moved by one shift, to the chosen method's least direct gap. Excitons, local fields, phonons and spin–orbit coupling are left out. Abbe numbers are typically a quarter too high, and absorption near the edge is often only half the measured. The DFT code gives the shifted dielectric function and the gap's transitions, from few k-points, since it interpolates by k·p theory. Our own scripts work out the absorption, indices, Kane energy and a film's limiting efficiency under NREL's ASTM G173 spectrum."}, "structure": {"cell": {"a": 5.918, "c": 10.937}, "sites": [["Cd", "4a", 0, 0, 0], ["Si", "4b", 0, 0, 0.5], ["As", "8d", 0.2905, 0.25, 0.125]], "relaxed_in": "r²SCAN", "starting_structure": "a calculated one from the Materials Project"}, "values": {"photon_energy_at_which_absorption_reaches_1_per_μm_in_eV": 1.39, "height_of_the_onset_of_absorption_above_the_band_gap_in_eV": 0.29, "Kane_energy_of_the_transition_across_the_least_direct_gap_in_eV": 4.95, "spread_of_the_onset_of_absorption_between_polarisations_in_eV": 0.27, "absorption_coefficient_at_589_nm_in_per_μm": 6.86, "limiting_solar_efficiency_of_a_film_500_nm_thick_in_%": 25.6, "refractive_index_at_589_nm": 4.48, "refractive_index_at_589_nm_if_that_lies_below_the_direct_gap": null, "long-wave_refractive_index_by_independent_particles": 3.4, "electronic_permittivity_by_independent_particles": 11.56, "birefringence_at_589_nm": 0.221, "birefringence_at_589_nm_if_that_lies_below_the_direct_gap": null, "long-wave_birefringence_by_independent_particles": 0.016, "Abbe_number": null}, "notes_on_the_results": {"notes": ["Optical spectrum by independent particles, in the DFT code with r²SCAN, without excitons, local fields, phonons or spin–orbit coupling. The least direct gap is the same as in r²SCAN, 1.09 eV. That is also its band gap.", "The transition across r²SCAN's least direct gap, at Γ, is allowed: its Kane energy 2|p|²/m is 4.95 eV, as a mean over polarisations (0.00 across c and 15 along c).", "Averaged over polarisations, absorption reaches 1 per μm (10⁴ cm⁻¹) at 1.39 eV, which is 0.29 eV above the band gap of 1.09 eV, and 10 per μm at 2.17 eV. At 589 nm (2.10 eV) it is 6.9 per μm.", "Some polarisation reaches 1 per μm at 1.16 eV, and at 1.44 eV all of them do, a spread of 0.27 eV. By axis, it is first reached at 1.44 eV across c and 1.16 eV along c.", "Up to 8 eV, the mean ε₂ has peaks of 15 at 2.8 eV and 18 at 3.6 eV.", "With the ions held, the mean permittivity is 11.56 in the static limit, for a long-wave index of 3.40 and a birefringence of 0.016. At 589 nm the mean refractive index is 4.48 (4.40 across c and 4.62 along c), with a birefringence of 0.221. That photon's energy lies above the direct gap, so the index there is the real part of a complex one, and can change fast with the wavelength. The mean index rises by 0.2786 from 656 to 486 nm, for an Abbe number of 12.5, which doesn't count, since the crystal absorbs at or near those wavelengths.", "Sunlight (AM1.5G) offers 44.4 mA/cm² above the band gap of 1.09 eV, of which a film 500 nm thick on a mirror, with no reflection at its front, absorbs 35.1. With only the radiative loss of a perfect absorber with that gap, the film's efficiency would be 25.6%."]}, "run_times": {"this_calculation": ["r²SCAN single point with independent-particle optics, 2 runs (8 atoms, 5×5×5 k-mesh): 11 s (1 k-point for the optics, 13 empty bands) and 93 s (36 empty bands) on 4 vCPUs (AMD EPYC)."]}}